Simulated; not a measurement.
{"formula": "Mg2Pd3Au3", "space_group": "Pmmm", "property": "plasma frequency and Fermi velocity", "method": {"name": "r²SCAN", "program": "The DFT code and BoltzTraP2 26.3.1", "known_error": "In our tests on 28 metals, its plasma frequencies missed the measured ones by 13% in the median and were mostly too high, most of all in the magnets Fe and FeSn, at 1.7 and 2.6 times the measured."}, "notes": ["BoltzTraP2 interpolated the bands from 693 irreducible k-points. The sums over the Fermi surface are at 300 K, without spin–orbit coupling. The plasma frequency is Drude's, unscreened. All electrons are taken to have one mean free path λ, which isn't calculated. Correlations that make electrons heavier are left out."], "values": {"plasma_frequency_eV": 5.35, "rms_fermi_velocity_1e5_m_per_s": 9.74, "resistivity_times_mean_free_path_1e-16_ohm_m2": 17.4, "lowest_plasma_frequency_eV": 4.81, "highest_plasma_frequency_eV": 5.74, "resistivity_times_mean_free_path_along_best_axis_1e-16_ohm_m2": 15.2, "resistivity_times_mean_free_path_along_worst_axis_1e-16_ohm_m2": 20.8}, "structure": {"cell": {"a": 3.914, "b": 4.032, "c": 8.145}, "sites": [["Mg", "2q", 0, 0, 0.2408], ["Pd", "1b", 0.5, 0, 0], ["Pd", "2t", 0.5, 0.5, 0.2489], ["Au", "1d", 0.5, 0, 0.5], ["Au", "1e", 0, 0.5, 0], ["Au", "1g", 0, 0.5, 0.5]], "relaxed_in": "r²SCAN", "starting_structure": "a calculated one from the Alexandria database"}, "ground_state": {"method": "r²SCAN", "program": "dft", "energy_above_hull_meV_per_atom": 0, "magnetic_order": "none"}, "notes_on_the_results": {"notes": ["The plasma frequency is 5.74 eV along a, 5.45 along b and 4.81 along c, with a root mean square of 5.35. On their own k-mesh, these sums have 0.19 states per eV and atom at the Fermi level.", "The resistivity times λ is 15.2 × 10⁻¹⁶ Ω m² along a, 16.9 along b and 20.8 along c, with a harmonic mean of 17.4."]}, "run_times": {"this_property": ["r²SCAN single point with band energies (8 atoms, 360 k-points, bands at 115 k-points): 21 s on 4 vCPUs (AMD EPYC).", "r²SCAN single point with band energies, 4 runs (8 atoms, 360 k-points): from 9 s (bands at 276 k-points) to 22 s (bands at 320 k-points) on 16 vCPUs (AMD EPYC), summing to 58 s.", "BoltzTraP2, band interpolation and Boltzmann transport, 3 runs (8 atoms, 6 bands): from 9 s (115 irreducible k-points) to 13 s (693 irreducible k-points) on 4 vCPUs (AMD EPYC), summing to 35 s.", "Together these used 19 vCPU-minutes."]}}